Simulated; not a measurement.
{"formula": "Li2MgBr4", "space_group": "Cmmm", "property": "Seebeck coefficient against doping and temperature", "of": {"carriers": "holes"}, "method": {"name": "Boltzmann equation at a constant relaxation time, on r²SCAN's bands with spin–orbit coupling", "program": "The DFT code and BoltzTraP2 26.3.1", "known_error": "In our only tests with gaps over 1 eV in r²SCAN, on three oxides and TiCoSb, whose gaps reach 2.2 eV, it fell short of all 14 measured coefficients, typically by a third."}, "notes": ["BoltzTraP2 interpolated the bands from 154 k-points that symmetry leaves distinct, and misses further points near the edges by about 2 meV.", "Each mass is that of one parabolic band with as many holes and the same conductivity or Seebeck coefficient.", "The values without an axis are for grains of all orientations side by side.", "While one sign of carrier conducts, the coefficient depends on how the relaxation time changes with energy, and not on its length. The second set of values has scattering in proportion to the density of states, which in doped crystals missed measurements by more, nearly always falling short, and sometimes had the wrong sign.", "Doping only moves the Fermi level in the static crystal's bands, which is crude at 10²¹ per cm³. Phonon drag and polarons are left out, and whether the crystal can be so doped or so heated isn't calculated.", "The remaining notes are on the crystal's structure and ground state.", "The gap of a halide in r²SCAN is typically 25 to 35% too narrow, by our tests."], "caution": "Some of these results are doubtful; see the notes after them.", "structure": {"cell": {"a": 7.791, "b": 11.025, "c": 3.864}, "sites": [["Li", "4e", 0.25, 0.25, 0], ["Mg", "2c", 0.5, 0, 0.5], ["Br", "4g", 0.2615, 0, 0], ["Br", "4j", 0, 0.2579, 0.5]], "relaxed_in": "r²SCAN", "starting_structure": "a calculated one from the Materials Project"}, "values": {"net_doping_per_cm3": [1e+18, 1e+19, 1e+20, 1e+21], "seebeck_coefficient_microvolt_per_K": {"300 K": [655, 457, 265, 102], "600 K": [747, 549, 352, 166], "900 K": [799, 601, 403, 212]}, "seebeck_coefficient_with_scattering_by_density_of_states_microvolt_per_K": {"300 K": [580, 383, 199, 63], "600 K": [686, 487, 292, 117], "900 K": [741, 542, 346, 158]}, "seebeck_coefficient_by_axis_microvolt_per_K": {"a": {"300 K": [638, 441, 250, 94], "600 K": [736, 538, 342, 160], "900 K": [792, 594, 397, 208]}, "b": {"300 K": [658, 460, 266, 102], "600 K": [744, 546, 349, 161], "900 K": [790, 591, 394, 200]}, "c": {"300 K": [676, 478, 282, 110], "600 K": [762, 564, 366, 178], "900 K": [815, 617, 419, 227]}}, "conductivity_over_relaxation_time_1e18_per_ohm_m_s": {"300 K": [0.013, 0.13, 1.3, 12], "600 K": [0.012, 0.12, 1.2, 11], "900 K": [0.01, 0.1, 1.0, 9.7]}, "conductivity_over_relaxation_time_by_axis_1e18_per_ohm_m_s": {"a": {"300 K": [0.016, 0.16, 1.5, 13], "600 K": [0.013, 0.13, 1.2, 11], "900 K": [0.011, 0.11, 1.0, 9.7]}, "b": {"300 K": [0.013, 0.13, 1.3, 12], "600 K": [0.012, 0.12, 1.2, 11], "900 K": [0.0099, 0.099, 0.99, 9.2]}, "c": {"300 K": [0.011, 0.11, 1.1, 12], "600 K": [0.011, 0.11, 1.1, 11], "900 K": [0.01, 0.1, 1.0, 10]}}, "fermi_level_below_the_valence_band_top_eV": {"300 K": [-0.13, -0.07, 0.0, 0.1], "600 K": [-0.32, -0.2, -0.08, 0.07], "900 K": [-0.53, -0.35, -0.17, 0.02]}, "conductivity_mass_in_electron_masses": {"300 K": [2.1, 2.1, 2.1, 2.3], "600 K": [2.4, 2.4, 2.4, 2.6], "900 K": [2.7, 2.7, 2.8, 2.9]}, "seebeck_mass_in_electron_masses": {"300 K": [3.5, 3.5, 3.6, 3.7], "600 K": [3.6, 3.6, 3.6, 3.6], "900 K": [3.6, 3.6, 3.6, 3.6]}, "highest_power_factor_over_relaxation_time_1e10_W_per_m_K2_s": {"300 K": 13, "600 K": 30, "900 K": 44}, "doping_at_that_power_factor_per_cm3": {"300 K": 6e+20, "600 K": 1e+21, "900 K": 1e+21}, "seebeck_coefficient_at_that_power_factor_microvolt_per_K": {"300 K": 137, "600 K": 166, "900 K": 212}, "gap_of_these_bands_eV": 5.25}, "ground_state": {"method": "r²SCAN", "program": "dft", "energy_above_hull_meV_per_atom": 2, "magnetic_order": "none"}, "notes_on_the_results": {"notes": ["The bands have a gap of 5.25 eV, against a gap of 5.41 eV without spin–orbit coupling.", "Within 0.3 eV of their top, the valence bands have maxima at Γ (one valley), at Γ (one valley, 0.02 eV lower) and at the zone-boundary point k = (0.5, 0.5, 0) (2 valleys, 0.26 eV lower). Here k is in the reciprocal axes of the conventional cell. Valleys with a barrier of under 15 meV between them count as one.", "The highest power factor is sought among the dopings of 10¹⁷ to 10²¹ per cm³ that give the coefficient the carriers' own sign, and leave the Fermi level within 0.5 eV of the gap. At 600 and 900 K it is still rising at one of those limits.", "The remaining notes are on the crystal's structure and ground state.", "Learned potentials relaxed some other structures of this formula and put them higher, and DFT didn't calculate them, so one may still be lower."]}, "run_times": {"this_property": ["r²SCAN+SOC single point with band energies, 3 runs (7 atoms, 54 k-points): from 6 s (bands at 48 k-points) to 12 s (bands at 103 k-points) on 16 vCPUs (AMD EPYC), summing to 24 s.", "BoltzTraP2, band interpolation and Boltzmann transport (7 atoms, 10 bands, 154 irreducible k-points): 8 s on 4 vCPUs (Intel Xeon).", "BoltzTraP2, band interpolation and search for valleys (7 atoms, 10 bands, 154 irreducible k-points): 4 s on 4 vCPUs (Intel Xeon).", "Together these used 7.2 vCPU-minutes."]}}